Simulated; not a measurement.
{"material": "amorphous Cu₇₄Y₂₆", "nominal_atomic_percent": {"Cu": 74.0, "Y": 26.0}, "how_its_cells_were_made": "The learned potential PET-MAD-S 1.6 cooled 6 melts of about 100 atoms (starting temperature 1500 to 1700 K) at 12 to 13 K/ps, with its pressure corrected to DFT's, to 45% of their starting temperature, and then to 300 K in a few ps. VASP, in r²SCAN at one k-point, without spin, then relaxed each glass's atoms and volume at 0 K. So fast a quench leaves more disorder than a real glass has, and the composition may really crystallise or unmix.", "cell": "Number 2 of 6. One cell's values scatter about the glass's.", "atoms_in_the_cell": {"Cu": 74, "Y": 26}, "structure": {"method": "A learned potential's quench, relaxed in r²SCAN by VASP.", "cubic_cell_side_angstrom": 11.775, "positions_angstrom": {"Cu": [[8.0, 11.01, 1.62], [4.97, 8.25, 6.77], [2.09, 0.77, 11.24], [6.42, 10.94, 3.82], [10.56, 2.13, 3.79], [3.16, 0.66, 8.95], [3.24, 8.04, 2.76], [9.02, 9.49, 8.86], [9.34, 6.37, 3.11], [4.12, 6.2, 4.99], [1.78, 10.56, 9.72], [5.49, 5.08, 6.9], [8.23, 7.42, 9.84], [5.88, 6.44, 10.47], [1.15, 8.03, 9.44], [9.89, 0.98, 1.4], [7.43, 8.73, 3.37], [8.03, 9.37, 11.59], [7.15, 4.72, 2.78], [2.99, 9.22, 8.16], [5.57, 0.23, 9.26], [11.48, 5.06, 3.41], [7.25, 4.1, 11.39], [11.71, 11.57, 11.33], [2.48, 1.94, 7.0], [1.77, 7.03, 0.02], [10.44, 2.9, 6.23], [9.34, 8.64, 2.01], [4.23, 7.17, 0.45], [10.69, 10.41, 1.31], [7.13, 2.17, 9.75], [6.41, 11.44, 11.45], [9.09, 4.16, 4.25], [11.27, 10.43, 9.3], [7.58, 3.31, 5.98], [0.62, 3.48, 1.84], [0.99, 6.54, 7.52], [2.26, 0.54, 4.98], [9.91, 11.47, 7.56], [6.48, 7.01, 8.07], [4.41, 0.7, 3.78], [2.99, 10.41, 3.44], [10.52, 6.63, 8.8], [3.23, 2.51, 2.23], [5.79, 3.0, 1.81], [8.92, 1.04, 5.84], [5.36, 6.71, 2.8], [3.15, 4.39, 6.52], [6.48, 0.89, 5.6], [3.99, 10.96, 10.88], [11.58, 0.72, 5.72], [11.54, 2.21, 11.62], [5.31, 4.28, 9.62], [0.96, 4.04, 7.43], [3.37, 8.56, 10.49], [5.84, 0.6, 1.79], [2.82, 3.33, 9.2], [3.52, 0.14, 1.44], [1.5, 11.16, 7.12], [9.45, 2.95, 10.46], [11.43, 6.02, 1.09], [3.47, 5.0, 11.11], [9.56, 5.47, 10.82], [2.08, 3.09, 0.02], [7.43, 0.28, 7.82], [5.36, 5.08, 0.9], [7.63, 1.81, 0.46], [9.02, 2.11, 8.09], [1.53, 5.85, 5.11], [0.79, 10.45, 4.71], [10.55, 4.02, 8.46], [5.13, 8.74, 4.36], [9.43, 8.14, 4.85], [8.76, 7.5, 7.31]], "Y": [[1.86, 9.71, 0.7], [7.08, 6.42, 5.09], [11.29, 8.99, 6.99], [0.11, 7.93, 3.15], [2.66, 5.39, 2.23], [7.49, 9.78, 6.23], [4.31, 11.1, 6.48], [5.33, 9.54, 1.52], [0.86, 0.72, 2.29], [6.01, 9.28, 9.55], [7.93, 4.78, 8.6], [1.31, 3.11, 4.71], [4.91, 3.48, 4.42], [9.65, 3.86, 1.43], [9.84, 10.85, 3.94], [0.23, 1.5, 8.77], [7.77, 1.7, 3.35], [4.66, 2.11, 11.24], [0.58, 5.01, 10.36], [7.62, 6.76, 0.84], [10.61, 5.68, 6.02], [5.22, 2.41, 7.6], [10.69, 8.25, 11.18], [3.57, 6.36, 8.6], [2.51, 8.37, 5.53], [8.98, 0.05, 10.45]]}}, "density": {"method": "The volume that VASP's r²SCAN gave after the learned potential's quench.", "known_error": "Against 31 measured amorphous metals it was 3% high on average, and its root-mean-square error in a change was 9%.", "g_per_cm3": 7.13}, "resistivity": {"method": "Calculated by the Kubo–Greenwood formula, in r²SCAN without spin, by our plane-wave PAW DFT code, at 500 eV on a shifted 3×3×3 mesh. The formula's delta function is broadened to a half-width of 0.1 eV at 1/e of its height. The conductivity is averaged over the axes. The structure is VASP's relaxed one, with no thermal motion, so the temperature enters only by the Fermi function. Spin–orbit coupling, localisation beyond the cell, and a real sample's impurities, voids and surfaces are left out.", "known_error": "It narrowly missed our bar on 93 measured amorphous metals with under 40% of Mn, Fe and Co. It was about 10% low on average, and the root-mean-square error of the logarithm was 26% (32% among films), against 53% for one constant. By a split made afterwards, the 71 that are based on transition metals give 21% against 28%, with 83% of clearly different pairs in the right order, where our bar is 85%. All ten that measure over 300 µΩ cm came out at 0.4 to 0.7 of that. Only one of the 93 held nitrogen, and none was a boride or phosphide of an early transition metal.", "at_300_k_microohm_cm": 117.0, "at_other_broadenings_microohm_cm": {"0.05 eV": 123.0, "0.2 eV": 119.0, "0.4 eV": 125.0}, "notes_on_the_results": {"cautions": ["Among the checked alloys that were calculated at 100 to 200 µΩ cm, one constant did as well as this method (22%), so a small difference from another such alloy may not be real."]}}, "density_of_states": {"method": "Our sums over the same levels, in r²SCAN without spin, by our plane-wave PAW DFT code, each broadened by exp(−x²/s²) with s = 0.15 eV, and counting both spins.", "known_error": "It wasn't checked against measurements. A measured Sommerfeld coefficient is larger than the bare one, by the electrons' coupling to vibrations and spins.", "at_the_fermi_level_per_ev_and_atom": 0.51}, "run_times": ["r²SCAN ground state and Kubo–Greenwood sums in our DFT code (100 atoms): 330 s on 16 vCPUs (AMD EPYC)."]}